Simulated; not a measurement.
{"formula": "VIr", "space_group": "Cmcm", "property": "plasma frequency and Fermi velocity", "method": {"name": "r²SCAN", "program": "The DFT code and BoltzTraP2 26.3.1", "known_error": "In our tests on 28 metals, its plasma frequencies missed the measured ones by 13% in the median and were mostly too high, most of all in the magnets Fe and FeSn, at 1.7 and 2.6 times the measured."}, "notes": ["BoltzTraP2 interpolated the bands from 778 irreducible k-points. The sums over the Fermi surface are at 300 K, without spin–orbit coupling. The plasma frequency is Drude's, unscreened. All electrons are taken to have one mean free path λ, which isn't calculated. Correlations that make electrons heavier are left out."], "caution": "The crystal's structure or ground state is in some doubt; see the notes after the results.", "values": {"plasma_frequency_eV": 1.81, "rms_fermi_velocity_1e5_m_per_s": 2.39, "resistivity_times_mean_free_path_1e-16_ohm_m2": 45.7, "lowest_plasma_frequency_eV": 1.46, "highest_plasma_frequency_eV": 2.29, "resistivity_times_mean_free_path_along_best_axis_1e-16_ohm_m2": 29.4, "resistivity_times_mean_free_path_along_worst_axis_1e-16_ohm_m2": 71.4}, "structure": {"cell": {"a": 6.969, "b": 7.753, "c": 4.048}, "sites": [["V", "4c", 0, 0.0918, 0.25], ["V", "4c", 0, 0.6678, 0.25], ["Ir", "8g", 0.2181, 0.3756, 0.25]], "relaxed_in": "r²SCAN", "starting_structure": "a calculated one from the Materials Project"}, "ground_state": {"method": "r²SCAN", "program": "dft", "energy_above_hull_meV_per_atom": 12, "magnetic_order": "none"}, "notes_on_the_results": {"notes": ["The plasma frequency is 2.29 eV along c, 1.56 along b and 1.46 along a, with a root mean square of 1.81. On their own k-mesh, these sums have 0.30 states per eV and atom at the Fermi level.", "The resistivity times λ is 29.4 × 10⁻¹⁶ Ω m² along c, 56.7 along b and 71.4 along a, with a harmonic mean of 45.7.", "The remaining notes are on the crystal's structure and ground state.", "The crystal lies 12 meV per atom above another structure of this formula, a measured one (COD 2310206) in space group Cmmm."]}, "run_times": {"this_property": ["r²SCAN single point with band energies (8 atoms, 448 k-points, bands at 128 k-points): 32 s on 4 vCPUs (Intel Xeon).", "r²SCAN single point with band energies, 4 runs (8 atoms, 448 k-points): from 6 s to 11 s (both of those: bands at 320 k-points) on 16 vCPUs, summing to 35 s.", "BoltzTraP2, band interpolation and Boltzmann transport, 3 runs (8 atoms): from 5 s (7 bands, 128 irreducible k-points) to 9 s (10 bands, 778 irreducible k-points) on 4 vCPUs (AMD EPYC), summing to 20 s.", "Together these used 13 vCPU-minutes."]}}